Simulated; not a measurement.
{"formula": "Fe2MnGe", "space_group": "Fm-3m", "property": "magnetic moments under pressure", "method": {"name": "r²SCAN, from cells of slightly less and more volume with the shape and atoms relaxed, at 0 K", "program": "dft", "known_error": "In our tests of r²SCAN on three strongly magnetic metals, the net moment's fall with pressure was within 12% of the measured one in two of them, but three times too small in YFe₂, and in 29 crystals whose d ln m/d ln V was 1 or more, another meta-GGA found no magnetic order in half, and typically differed by a factor of two in the rest."}, "notes": ["The remaining notes are on the crystal's structure and ground state.", "r²SCAN puts the magnetic metals Cr, Fe and Co too low in energy beside many of their compounds, so one that has been made can seem unstable, most of all where that element is among its competing phases.", "r²SCAN can give a metal moments that are too large, or that the real one lacks, and can choose the wrong order."], "caution": "Some of these results are doubtful; see the notes after them.", "structure": {"cell": {"a": 5.791}, "sites": [["Fe", "8c", 0.25, 0.25, 0.25], ["Mn", "4a", 0, 0, 0], ["Ge", "4b", 0.5, 0.5, 0.5]], "relaxed_in": "r²SCAN", "starting_structure": "a calculated one from the Open Quantum Materials Database"}, "values": {"log_moment_slope_with_log_volume": 1.5, "hydrostatic_bulk_modulus_GPa": 124}, "ground_state": {"method": "r²SCAN", "program": "dft", "energy_above_hull_meV_per_atom": 132, "magnetic_order": "antiferromagnetic"}, "notes_on_the_results": {"notes": ["With 2% less and more volume (steps of 0.02 in ln V), and the shape and atoms relaxed, in the same magnetic order, the pressure changes by +2.61 and −2.33 GPa, which is a bulk modulus of 124 GPa.", "The integral of the spin density's size, which is 1.99 μB per atom, changes by −3.08% when squeezed and by +2.94% when stretched, so d ln m/d ln V is 1.50.", "Its elastic constants give a hydrostatic bulk modulus of 134 GPa instead, so the modulus and any slopes are rough.", "The remaining notes are on the crystal's structure and ground state.", "In its magnetic order, a distortion strains the crystal by up to 0.2% and shifts atoms by up to 0.04 Å, which is averaged out in the structure that is given."]}, "run_times": {"this_property": ["r²SCAN relaxation in a fixed cell, 7 runs (8 atoms, 864 k-points, spin-polarised): from 15 s (2 steps) to 38 s (4 steps) on 16 vCPUs, summing to 2.5 min."]}}